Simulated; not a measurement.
{"material": "amorphous Si₅₀K₂₉Na₂₁ oxide", "nominal_atomic_percent": {"K": 12.89, "Na": 9.33, "O": 55.56, "Si": 22.22}, "how_its_cells_were_made": "The learned potential PET-MAD-S 1.6 cooled 6 melts of about 99 atoms (starting temperature 3500 to 4200 K) at 76 to 92 K/ps, with its pressure corrected to DFT's, to 45% of their starting temperature, and then to 300 K in a few ps. VASP, in r²SCAN+rVV10 without spin, then relaxed each glass's atoms and volume at 0 K. Springs kept the hot anions from pairing. So fast a quench leaves more disorder than a real glass has, and the composition may really crystallise or unmix.", "cell": "Number 6 of 6. One cell's values scatter about the glass's.", "atoms_in_the_cell": {"K": 13, "Na": 9, "O": 55, "Si": 22}, "structure": {"method": "A learned potential's quench, last relaxed in r²SCAN+rVV10 by our DFT code.", "cubic_cell_side_angstrom": 11.575, "positions_angstrom": {"K": [[4.43, 0.84, 0.54], [4.31, 9.17, 2.1], [0.31, 11.27, 0.16], [10.36, 9.35, 6.71], [9.89, 8.45, 10.54], [10.58, 5.79, 8.49], [3.71, 1.35, 4.32], [6.79, 6.79, 11.14], [7.82, 2.48, 0.74], [4.02, 3.69, 6.83], [0.34, 2.45, 7.96], [9.01, 0.2, 9.73], [9.87, 8.5, 2.47]], "Na": [[4.88, 4.7, 3.34], [1.22, 4.69, 4.86], [10.13, 6.57, 5.61], [1.84, 7.02, 7.4], [4.26, 0.26, 8.25], [6.98, 6.28, 5.72], [6.45, 10.36, 10.19], [6.98, 8.22, 3.36], [11.08, 2.47, 2.63]], "O": [[8.67, 7.16, 7.21], [1.7, 2.97, 3.34], [0.09, 0.24, 3.58], [0.26, 8.07, 8.56], [9.87, 4.33, 3.67], [10.46, 3.88, 0.62], [8.28, 3.42, 5.55], [0.69, 9.32, 3.42], [5.76, 3.67, 11.56], [0.55, 7.61, 5.54], [8.75, 5.57, 1.58], [9.34, 10.45, 0.85], [0.5, 6.75, 3.12], [2.45, 11.15, 2.38], [5.65, 3.01, 4.87], [0.69, 4.17, 10.29], [6.59, 0.11, 8.09], [5.11, 9.96, 6.73], [2.78, 7.85, 3.92], [5.31, 7.03, 4.14], [7.14, 8.91, 1.21], [10.86, 1.9, 10.45], [3.94, 8.23, 11.16], [3.32, 5.41, 4.91], [7.73, 1.64, 3.68], [4.26, 10.72, 10.21], [7.7, 10.62, 3.02], [7.31, 4.22, 3.26], [7.71, 9.55, 6.83], [11.16, 10.54, 9.26], [3.56, 3.36, 1.41], [3.88, 8.57, 8.63], [3.77, 7.64, 6.28], [10.54, 2.18, 4.85], [11.07, 6.48, 0.75], [6.9, 11.56, 0.56], [4.14, 5.78, 0.47], [2.53, 1.06, 6.93], [2.31, 6.28, 10.21], [9.2, 5.74, 10.59], [3.32, 3.88, 10.37], [7.65, 8.65, 9.34], [0.03, 0.21, 6.25], [2.0, 7.36, 1.03], [1.08, 2.49, 0.78], [2.03, 4.7, 8.1], [10.75, 4.43, 6.2], [2.11, 10.85, 5.01], [9.36, 11.43, 4.89], [8.48, 6.58, 4.01], [6.09, 7.59, 7.45], [1.89, 9.52, 10.11], [1.62, 10.15, 7.55], [6.75, 11.47, 5.36], [1.49, 4.9, 1.52]], "Si": [[1.43, 10.79, 3.51], [9.87, 3.63, 5.19], [7.78, 10.4, 1.27], [11.54, 3.06, 11.24], [3.09, 6.89, 11.48], [2.1, 4.74, 9.66], [0.86, 6.36, 1.61], [1.66, 11.38, 6.5], [0.76, 9.55, 8.88], [7.14, 3.02, 4.41], [9.85, 5.4, 0.38], [7.63, 8.19, 7.82], [10.8, 0.6, 4.9], [4.29, 4.15, 0.11], [6.59, 10.74, 6.83], [3.5, 9.36, 10.01], [7.86, 0.1, 4.21], [4.73, 8.46, 7.26], [3.85, 6.91, 4.79], [1.98, 3.38, 1.85], [1.17, 7.9, 4.13], [8.59, 5.26, 3.16]]}}, "density": {"method": "The volume that VASP's r²SCAN+rVV10 gave after the learned potential's quench.", "known_error": "It was 4% from the measured density (root mean square) in 45 oxide glasses and dense films.", "g_per_cm3": 2.37}, "thermal_conductivity": {"method": "Calculated by the harmonic theory of Allen and Feldman, in r²SCAN+rVV10 without spin, by our plane-wave PAW DFT code. That relaxed the cell's atoms again at its volume, to 0.003 eV/Å, and found its force constants by perturbation theory, at 500 eV and Γ. They were interpolated to 4×4×4 wavevectors, with the long-ranged forces of the Born charges. A mode's diffusivity sums its couplings to the others by the heat flux, and we gave that sum's delta function a Gaussian's standard deviation of 1.1 meV, which is four spacings of the lower half of the modes. The modes have Bose–Einstein statistics, and the structure is frozen at every temperature. Anharmonicity, the long free paths of sound waves, any electrons' heat and a film's interfaces are left out.", "known_error": "It usually reads low, and it failed its check on films. For about 55 bulk oxide glasses at room temperature, it gave a median 0.8 of the measured value, and 0.65 to 1.1 for eight in ten. About a quarter of those were measured as diffusivities, which we multiplied by our own heat capacities. For 19 oxide and nitride films the median was 0.8 too, but that range was 0.5 to 1.6, and it predicted the changes between one laboratory's films no better than assuming none. In–Zn and In–Ga–Zn oxides read 0.45 to 0.75, and no oxide of Hf or Zr could be checked. Other temperatures are nearly unchecked, and the cold values can be much lower still, as Si₃N₄'s was at 100 K.", "at_300_k_w_per_m_k": 0.558, "along_x_y_and_z_at_300_k_w_per_m_k": [0.586, 0.531, 0.558], "by_temperature_w_per_m_k": {"100 K": 0.362, "150 K": 0.446, "200 K": 0.497, "250 K": 0.532, "300 K": 0.558, "400 K": 0.595, "500 K": 0.618, "600 K": 0.634}}, "dielectric_response": {"method": "Perturbation theory in r²SCAN+rVV10 by our DFT code, on a shifted 2×2×2 mesh, with the ions' part from the harmonic modes at Γ. One soft mode can dominate that part in a cell.", "known_error": "These weren't themselves checked against measurements. In 356 oxide cells both constants were a median 2% above those of a method in VASP, whose static constant erred by about 25% against measured oxides. That one was 1.6 to 1.8 times too high for five of nine films with much La or Zr, and only 0.4 to 0.6 of the four highest measured constants, those of Nb₂O₅, SrTa₂O₆, LaLuO₃ and a bismuth borate.", "electronic_dielectric_constant": 2.23, "static_dielectric_constant": 6.12, "mean_born_charges_e": {"K": 1.16, "Na": 1.04, "O": -1.6, "Si": 2.9}}, "run_times": ["r²SCAN+rVV10 relaxation, perturbation theory with a field and Allen–Feldman sums in our DFT code (99 atoms): 493 s on 16 vCPUs (AMD EPYC)."]}